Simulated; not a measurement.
{"formula": "Tl5Cd2Cl12", "space_group": "C2/m", "property": "orbital make-up of the electronic states", "method": {"name": "r²SCAN+rVV10, with Löwdin's projections of the states", "program": "our DFT code", "known_error": "In our tests on 61 crystals, our DFT code and VASP agreed within 0.05 eV on a centre and 1 point on a share nine times in ten, but another choice of orbitals often changes a share by 10 to 60% of itself, and typically moves a centre by 0.1 eV, or by 0.3 for an early metal's d and 0.7 for a metal's p."}, "notes": ["Our DFT code projects the states on free atoms' orbitals, made orthogonal by Löwdin's method, and our own script averages over energy, so counts and shares are approximate.", "A shell's centre is the mean energy of the middle 80% of its filled states, over all its element's atoms, and its marks are the means around their 10% and 90% points. Its count includes its share of the bonds, so a formally empty shell has one too.", "In our tests against measurement (in arXiv:1505.05245 and arXiv:2007.11150), r²SCAN put the d states of Zn and Cd 1.6 to 3.2 eV too high.", "Energies are from the Fermi level, and states are counted down to −17 eV. A shell may have gaps between its marks, so its centre is a mean and needn't be a level. Weight in a distant band can pull a mark far out, and the centre too.", "Densities of states are of both spins, and are converged to about 5%, except beside narrow peaks and in dips. Those at the Fermi level are averaged over about 0.1 eV, so beside a steep edge they take in its tail.", "The rest of the states lies in shells that aren't named, such as most elements' outer s, or in no orbital, as between the atoms. Most metals' empty p shells aren't projected on, so their neighbours' counts and shares take in part of that weight.", "These states are calculated without spin–orbit coupling, which would split Tl 6p.", "The remaining notes are on the crystal's structure and ground state.", "Without a U, r²SCAN+rVV10 can turn an insulating oxide or halide with moments into a metal.", "r²SCAN+rVV10 can give a metal moments that are too large, or that the real one lacks, and can choose the wrong order."], "caution": "The crystal's structure or ground state is in some doubt; see the notes after the results.", "structure": {"cell": {"a": 16.554, "b": 7.805, "c": 8.786, "beta": 111.2}, "sites": [["Tl", "2a", 0, 0, 0], ["Tl", "4i", 0.2864, 0, 0.0994], ["Tl", "4i", 0.3144, 0, 0.6485], ["Cd", "4h", 0, 0.2589, 0.5], ["Cl", "4i", 0.0107, 0, 0.7019], ["Cl", "4i", 0.4923, 0, 0.2868], ["Cl", "8j", 0.1193, 0.2296, 0.0852], ["Cl", "8j", 0.168, 0.2584, 0.5989]], "relaxed_in": "r²SCAN+rVV10", "starting_structure": "a calculated one from the Alexandria database"}, "values": {"filled_shells": {"Tl 6s": {"electrons_per_atom": 1.7, "centre_eV": -3.67, "lower_mark_eV": -6.3, "upper_mark_eV": -0.4}, "Tl 6p": {"electrons_per_atom": 0.9, "centre_eV": null, "lower_mark_eV": null, "upper_mark_eV": -1.8}, "Cd 4d": {"electrons_per_atom": 10.0, "centre_eV": -7.42, "lower_mark_eV": -7.6, "upper_mark_eV": -6.8}, "Cl 3p": {"electrons_per_atom": 5.5, "centre_eV": -2.23, "lower_mark_eV": -4.3, "upper_mark_eV": -1.1}}, "states_at_the_fermi_level_per_eV_per_atom": 0.36, "mean_states_per_eV_per_atom_in_ranges_from_the_fermi_level": {"−1.5 to 0 eV": 0.66, "−0.3 to 0 eV": 0.45, "0 to 0.3 eV": 0.17, "0 to 1.5 eV": 0.035}, "shares_at_the_fermi_level_percent": {"Cl 3p": 56, "Tl 6s": 40, "Tl 6p": 1, "the rest": 2}, "states_at_the_fermi_level_per_eV_per_atom_of_its_element": {"Tl 6s": 0.54, "Tl 6p": 0.018, "Cd 4d": 0.014, "Cl 3p": 0.32}}, "ground_state": {"method": "r²SCAN+rVV10", "program": "our DFT code", "energy_above_hull_meV_per_atom": 64, "magnetic_order": "ferromagnetic", "kind_of_order_is_decided_in_this_method": false}, "notes_on_the_results": {"notes": ["Part of Tl 6p lies far down, among the s bands, which pull its lower mark down to −14.8 eV, and can pull its centre too, which comes out at −5.99 eV, so neither is given as a value.", "Within 1.5 eV of the Fermi level the density of states, per eV and atom and averaged over about 0.1 eV, is highest (1.86) at the lower end of that range. Unaveraged, it is under 0.002, as in a gap or a very light band, from about +0.22 to +1.62 eV.", "The remaining notes are on the crystal's structure and ground state.", "The magnetic order is undecided, since the lowest states are too close to rank with confidence.", "By the formula's charges, its Tl has a partly filled s shell, so in the real crystal those ions may split into two valences, and have no moments. In our tests the lowest forms of BaBiO₃, SrBiO₃ and BiO₂ had two Bi sites and no moments."]}, "run_times": {"this_property": ["Our DFT code, r²SCAN+rVV10 single point with density of states (19 atoms, 5×5×5 k-mesh, 800-point k-mesh for the density of states, spin-polarised): 4.3 min on 16 vCPUs (Intel Xeon)."]}}